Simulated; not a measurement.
{"formula": "C11H12OS2", "space_group": "P-1", "property": "refractive index and optical absorption", "method": {"name": "r²SCAN+rVV10 by independent particles, moved to HSE06's gap, without excitons, local fields, phonons or spin–orbit coupling", "program": "dft", "known_error": "In our tests on three crystals of molecules or rare-gas atoms the refractive index was 6 to 9% too high, partly because their relaxed cells are denser than the measured ones."}, "notes": ["Local fields, which are strong in a molecule or a molecular ion, would lower the index most along its bonds, and can halve the birefringence, though they hardly changed a carbonate's.", "The onsets rest on HSE06's gap, which is too narrow in such crystals, and leave out excitons, which lower a real edge and so take back much of that error, or reverse it. In our two tests, that gap lay 0.3 and 0.4 eV above the measured edge of absorption.", "Coordinates of k are in the reciprocal axes of the conventional cell.", "The remaining notes are on the crystal's structure and ground state.", "In a crystal of molecules, the gap in r²SCAN+rVV10 was typically 35 to 45% narrower than by G₀W₀ in our tests."], "structure": {"cell": {"a": 4.977, "b": 7.899, "c": 14.076, "alpha": 83.07, "beta": 90.01, "gamma": 73.89}, "sites": [["C", "2i", 0.0123, 0.3054, 0.2115], ["C", "2i", 0.0477, 0.0076, 0.1211], ["C", "2i", 0.1032, 0.6818, 0.4959], ["C", "2i", 0.1131, 0.9677, 0.7973], ["C", "2i", 0.1252, 0.8173, 0.752], ["C", "2i", 0.1626, 0.2845, 0.1278], ["C", "2i", 0.1808, 0.1321, 0.0843], ["C", "2i", 0.2658, 0.0962, 0.7643], ["C", "2i", 0.299, 0.4205, 0.0844], ["C", "2i", 0.4118, 0.0897, 0.6806], ["C", "2i", 0.4386, 0.7905, 0.3562], ["H", "2i", -0.0035, 0.4221, 0.247], ["H", "2i", 0.0211, 0.3307, 0.5651], ["H", "2i", 0.0329, 0.2717, 0.4463], ["H", "2i", 0.0652, 0.8903, 0.0863], ["H", "2i", 0.2855, 0.4321, 0.0064], ["H", "2i", 0.2537, 0.5552, 0.5212], ["H", "2i", 0.2499, 0.7914, 0.6895], ["H", "2i", 0.2988, 0.1129, 0.0197], ["H", "2i", 0.3674, 0.2997, 0.7913], ["H", "2i", 0.2029, 0.5505, 0.1071], ["H", "2i", 0.4098, -0.0162, 0.6386], ["H", "2i", 0.5212, 0.3822, 0.1058], ["O", "2i", 0.2555, 0.2191, 0.8213], ["S", "2i", 0.279, 0.8483, 0.4628], ["S", "2i", 0.4085, 0.6127, 0.3067]], "relaxed_in": "r²SCAN+rVV10", "starting_structure": "a measured one from the Crystallography Open Database"}, "values": {"refractive_index_at_long_wavelengths": 1.95, "electronic_permittivity": 3.87, "refractive_index_at_589_nm": 2.11, "refractive_index_at_589_nm_by_polarisation": {"at 47° from a": 1.59, "at 40° from b": 2.1, "at 43° from a": 2.64}, "birefringence_at_long_wavelengths": 0.719, "birefringence_at_589_nm": 1.05, "abbe_number": 5.3, "onset_of_direct_absorption_at_1_per_μm_eV": 2.96, "onset_above_band_gap_eV": 0.03, "onset_of_direct_absorption_at_10_per_μm_eV": 2.98, "direct_absorption_at_589_nm_per_μm": 0, "efficiency_of_an_ideal_solar_cell_0.5_μm_thick_by_direct_absorption_percent": 5.1}, "ground_state": {"method": "r²SCAN+rVV10", "program": "dft", "energy_above_hull_meV_per_atom": 140, "magnetic_order": "none"}, "notes_on_the_results": {"notes": ["Every transition is moved up by 0.61 eV, which makes the least direct gap 2.96 eV, as in HSE06. The band gap in HSE06 is 2.93 eV, and without phonons nothing is absorbed between the two.", "The transition across r²SCAN+rVV10's least direct gap, at a point near k = (0.47, 0.06, −0.44), is weak: its Kane energy 2|p|²/m is 0.72 eV, as a mean over polarisations. The first transition at that point whose mean Kane energy is 1 eV or more lies 0.16 eV higher. But absorption is strong just above that gap, so the transition across the least direct gap doesn't describe the edge.", "Some polarisation reaches 1 per μm at 2.96 eV, and at 3.14 eV all of them do, a spread of 0.18 eV. The first polarisation lies at 37° from a and the last at 49° from a, 85° apart.", "Up to 10 eV, the mean ε₂, smoothed by 0.1 eV, has peaks of 8.5 at 3.2 eV, 1.1 at 4.3 eV, 3.3 at 6.1 eV and 1.8 at 8.5 eV.", "The mean indices, the absorption, its onsets and the efficiency are from n and k averaged over the three principal polarisations, whose permittivities are the eigenvalues of the complex tensor. The electronic permittivity is the mean of those eigenvalues in the static limit, and so needn't be the mean index squared.", "Sunlight (AM1.5G) offers 2.2 mA/cm² above the band gap of 2.93 eV, of which a film 500 nm thick on a mirror, with no reflection at its front, absorbs 2.1. With only the radiative loss of a perfect absorber with that gap, a film's efficiency would be 5.1%.", "The remaining notes are on the crystal's structure and ground state.", "Its volume ends 7% smaller than in the measured structure from which it began. The calculation leaves out thermal and zero-point expansion."]}, "run_times": {"this_property": ["HSE06 single point with band energies (52 atoms, 24 k-points, bands at 6 k-points): 44 s on 32 vCPUs (Intel Xeon).", "r²SCAN+rVV10 single point with independent-particle optics (52 atoms, 36 k-points, 201 bands, k·p interpolation between the k-points): 34 s on 16 vCPUs (AMD EPYC).", "r²SCAN+rVV10 single point with independent-particle optics (52 atoms, 36 k-points, 1 k-point for the optics, 68 empty bands): 24 s on 16 vCPUs (AMD EPYC).", "Together these used 39 vCPU-minutes."]}}